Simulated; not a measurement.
{"formula": "Ca2Pt7GaP3", "space_group": "I-4m2", "property": "Bader charges", "method": {"name": "r²SCAN, with Bader's analysis of the density", "program": "our DFT code", "known_error": "In our tests on over 100 crystals, our DFT code's and VASP's mean charges of an element differed by 0.01 e in the median, and by about 0.3 e at most, in perchlorates, where our DFT code's match a calculation with all the electrons."}, "notes": ["Sites are numbered by element in the order of the structure's list, and are given only where an element's atoms differ by 0.05 e or more.", "A Bader charge is not an oxidation state: in a salt it's usually smaller, and in an alloy it also counts how the atoms share the space.", "Our own script averages the atoms' charges, and gives any maximum of the density on a bond between two like atoms of a non-metal or metalloid to those atoms.", "Electrons between the atoms, as in an electride, count as an atom's unless the density has a maximum there.", "The values leave out spin–orbit coupling."], "structure": {"cell": {"a": 4.009, "c": 27.098}, "sites": [["Ca", "4e", 0, 0, 0.3335], ["Pt", "2a", 0, 0, 0], ["Pt", "4e", 0, 0, 0.2065], ["Pt", "4f", 0, 0.5, 0.0724], ["Pt", "4f", 0, 0.5, 0.5745], ["Ga", "2b", 0, 0, 0.5], ["P", "2c", 0, 0.5, 0.25], ["P", "4e", 0, 0, 0.1224]], "relaxed_in": "r²SCAN", "starting_structure": "a calculated one, made by putting other elements into a structure from the Materials Project or the Crystallography Open Database and relaxing it with the learned potential PET-OMat"}, "values": {"mean_charges_e": {"Ca": 1.44, "Pt": -0.5, "Ga": 0.95, "P": -0.11}, "charges_of_unlike_sites_e": {"Pt1": -0.44, "Pt2": -0.76, "Pt3": -0.39, "Pt4": -0.39, "P1": -0.26, "P2": -0.03}, "mean_basin_volumes_Å3": {"Ca": 12.2, "Pt": 19.7, "Ga": 11.2, "P": 14.8}}, "ground_state": {"method": "r²SCAN", "program": "our DFT code", "energy_above_hull_meV_per_atom": 0, "magnetic_order": "none"}, "run_times": {"this_property": ["Our DFT code, r²SCAN single point with Bader charges (13 atoms, 400 k-points): 71 s on 4 vCPUs (Intel Xeon)."]}}